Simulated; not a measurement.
{"formula": "Ca2NiPt2", "space_group": "Immm", "property": "orbital make-up of the electronic states", "method": {"name": "r²SCAN, with Löwdin's projections of the states", "program": "our DFT code", "known_error": "In our tests on 61 crystals, our DFT code and VASP agreed within 0.05 eV on a centre and 1 point on a share nine times in ten, but another choice of orbitals often changes a share by 10 to 60% of itself, and typically moves a centre by 0.1 eV, or by 0.3 for an early metal's d and 0.7 for a metal's p."}, "notes": ["Our DFT code projects the states on free atoms' orbitals, made orthogonal by Löwdin's method, and our own script averages over energy, so counts and shares are approximate.", "A shell's centre is the mean energy of the middle 80% of its filled states, over all its element's atoms, and its marks are the means around their 10% and 90% points. Its count includes its share of the bonds, so a formally empty shell has one too.", "Energies are from the Fermi level, and states are counted down to −12 eV. A shell may have gaps between its marks, so its centre is a mean and needn't be a level. Weight in a distant band can pull a mark far out, and the centre too.", "Densities of states are of both spins, and are converged to about 5%, except beside narrow peaks and in dips. Those at the Fermi level are averaged over about 0.1 eV, so beside a steep edge they take in its tail.", "The rest of the states lies in shells that aren't named, such as most elements' outer s, or in no orbital, as between the atoms. Most metals' empty p shells aren't projected on, so their neighbours' counts and shares take in part of that weight.", "The empty d shell of Ca is projected on for the shares, and not for the counts.", "The d shell of Ca is wide enough to take in part of the neighbours' states, so its weight at the Fermi level can be too high.", "These states are calculated without spin–orbit coupling, which would split Pt 5d."], "structure": {"cell": {"a": 4.241, "b": 5.418, "c": 8.665}, "sites": [["Ca", "4i", 0, 0, 0.3036], ["Ni", "2b", 0, 0.5, 0.5], ["Pt", "4g", 0, 0.251, 0]], "relaxed_in": "r²SCAN", "starting_structure": "a calculated one from the Open Quantum Materials Database"}, "values": {"filled_shells": {"Ni 3d": {"electrons_per_atom": 8.9, "centre_eV": -1.27, "lower_mark_eV": -3.4, "upper_mark_eV": -0.6}, "Pt 5d": {"electrons_per_atom": 9.3, "centre_eV": -3.27, "lower_mark_eV": -4.6, "upper_mark_eV": -1.4}}, "states_at_the_fermi_level_per_eV_per_atom": 0.4, "mean_states_per_eV_per_atom_in_ranges_from_the_fermi_level": {"−1.5 to 0 eV": 1.33, "−0.3 to 0 eV": 0.51, "0 to 0.3 eV": 0.45, "0 to 1.5 eV": 0.47}, "shares_at_the_fermi_level_percent": {"Ni 3d": 37, "Pt 5d": 23, "Ca 3d": 15, "the rest": 25}, "states_at_the_fermi_level_per_eV_per_atom_of_its_element": {"Ca 3d": 0.15, "Ni 3d": 0.74, "Pt 5d": 0.23}}, "ground_state": {"method": "r²SCAN", "program": "our DFT code", "energy_above_hull_meV_per_atom": 12, "magnetic_order": "none"}, "notes_on_the_results": {"notes": ["Within 1.5 eV of the Fermi level the density of states, per eV and atom and averaged over about 0.1 eV, is highest (2.36) at −0.75 eV. It stays above half of that from −1.43 to −0.58 eV. Within 1.5 eV of the Fermi level it is lowest (0.40) at +0.05 eV."]}, "run_times": {"this_property": ["Our DFT code, r²SCAN single point with density of states, 2 runs (5 atoms, 9×9×9 k-mesh, 17×17×17 k-mesh for the density of states): 15 to 16 s each on 16 vCPUs (AMD EPYC).", "Of these, the runs added for the analysis of the shells (methods run: r²SCAN) used 4.0 vCPU-minutes.", "Of these, the runs added for the analysis of the Fermi level (methods run: r²SCAN) used 4.3 vCPU-minutes.", "A calculation may also rest on runs that weren't added for it."]}}